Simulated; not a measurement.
{"formula": "YSF", "space_group": "P4/nmm", "property": "shifts of the vibrations at Γ with pressure", "method": {"name": "harmonic modes at Γ, from force constants by perturbation theory in r²SCAN, in cells with 2% less and more volume, with the shape and atoms relaxed", "program": "The DFT code, with our own scripts for the modes and their slopes", "known_error": "In our tests on 14 insulators without moments, half of 62 measured slopes, all under 10 cm⁻¹ per GPa, were met within 0.4, and nine in ten within 1.1."}, "notes": ["A Grüneisen parameter is −d ln ν/d ln V, and a slope is that times the frequency over the bulk modulus, both at zero pressure and 0 K.", "In our tests, two codes' Grüneisen parameters differed by up to 0.15 for lines above 170 cm⁻¹, and mostly by up to 0.4 for those from 90 to 150, and none under 90 was compared. For a line near 90 cm⁻¹ that pressure softens fast, they were −5.9 and −4.4.", "Polar modes are taken at their transverse frequencies.", "The remaining notes are on the crystal's structure and ground state.", "The gap in r²SCAN is typically 20 to 30% too narrow, by our tests."], "caution": "The crystal's structure or ground state is in some doubt; see the notes after the results.", "structure": {"origin_choice": 2, "cell": {"a": 3.777, "c": 6.822}, "sites": [["Y", "2c", 0.25, 0.25, 0.227], ["S", "2c", 0.25, 0.25, 0.6457], ["F", "2a", 0.75, 0.25, 0]], "relaxed_in": "r²SCAN", "starting_structure": "a calculated one from the Materials Project"}, "values": {"highest_mode_slope_cm-1_per_GPa": 4.3, "highest_mode_gruneisen_parameter": 1.34, "least_gruneisen_parameter_of_modes_from_50_cm-1": 1.22, "modes": [{"frequency_cm-1": 113, "symmetry": "Eg", "allowed_in": "Raman", "gruneisen_parameter": 2.2, "slope_cm-1_per_GPa": 2.2, "kinetic_energy_and_motion": "Y 91%"}, {"frequency_cm-1": 202, "symmetry": "Eu", "allowed_in": "infrared", "gruneisen_parameter": 2.76, "slope_cm-1_per_GPa": 4.9, "kinetic_energy_and_motion": "F 86%; stretches Y–F"}, {"frequency_cm-1": 210, "symmetry": "A2u", "allowed_in": "infrared", "gruneisen_parameter": 3.22, "slope_cm-1_per_GPa": 5.9, "kinetic_energy_and_motion": "S 44%, Y 36%, F 19%; stretches Y–F"}, {"frequency_cm-1": 211, "symmetry": "A1g", "allowed_in": "Raman", "gruneisen_parameter": 1.87, "slope_cm-1_per_GPa": 3.5, "kinetic_energy_and_motion": "Y 96%"}, {"frequency_cm-1": 226, "symmetry": "Eu", "allowed_in": "infrared", "gruneisen_parameter": 2.35, "slope_cm-1_per_GPa": 4.7, "kinetic_energy_and_motion": "S 75%, Y 25%"}, {"frequency_cm-1": 268, "symmetry": "Eg", "allowed_in": "Raman", "gruneisen_parameter": 1.78, "slope_cm-1_per_GPa": 4.2, "kinetic_energy_and_motion": "S 88%"}, {"frequency_cm-1": 273, "symmetry": "B1g", "allowed_in": "Raman", "gruneisen_parameter": 2.12, "slope_cm-1_per_GPa": 5.1, "kinetic_energy_and_motion": "F 100%; stretches Y–F"}, {"frequency_cm-1": 287, "symmetry": "A1g", "allowed_in": "Raman", "gruneisen_parameter": 1.22, "slope_cm-1_per_GPa": 3.1, "kinetic_energy_and_motion": "S 96%"}, {"frequency_cm-1": 331, "symmetry": "Eg", "allowed_in": "Raman", "gruneisen_parameter": 1.55, "slope_cm-1_per_GPa": 4.5, "kinetic_energy_and_motion": "F 96%; stretches Y–F"}, {"frequency_cm-1": 367, "symmetry": "A2u", "allowed_in": "infrared", "gruneisen_parameter": 1.34, "slope_cm-1_per_GPa": 4.3, "kinetic_energy_and_motion": "F 67%, S 33%; stretches Y–F"}], "bulk_modulus_GPa": 114, "percent_change_of_axes_for_1_percent_of_volume": {"a": 0.32, "c": 0.37}}, "ground_state": {"method": "r²SCAN", "program": "dft", "energy_above_hull_meV_per_atom": 0, "magnetic_order": "none"}, "notes_on_the_results": {"notes": ["A separate calculation of its harmonic spectrum, by frozen waves, found no imaginary mode at its own wavevectors.", "The remaining notes are on the crystal's structure and ground state.", "Only estimates put some other structures of this formula higher, so one may still be lower. They rest partly on a stored DFT result in the DFT code's r²SCAN, and partly on a structure that a learned potential relaxed, and DFT didn't."]}, "run_times": {"this_property": ["r²SCAN relaxation in a fixed cell, 5 runs (6 atoms, 384 k-points): from 9 s (1 step) to 14 s (4 steps) on 4 vCPUs (AMD EPYC), summing to 56 s.", "r²SCAN DFPT Γ-point phonons with their ground state, 3 runs (6 atoms, 150 k-points): 19 to 20 s each on 4 vCPUs (AMD EPYC), summing to 59 s.", "Together these used 7.7 vCPU-minutes."]}}